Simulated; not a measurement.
{"formula": "C6H6AgBF4N4", "space_group": "Pc", "property": "Seebeck coefficient against doping and temperature", "of": {"carriers": "electrons"}, "method": {"name": "Boltzmann equation at a constant relaxation time, on r²SCAN's bands with spin–orbit coupling and without rVV10", "program": "The DFT code and BoltzTraP2 26.3.1", "known_error": "In our only tests with gaps over 1 eV in r²SCAN, on three oxides and TiCoSb, whose gaps reach 2.2 eV, it fell short of all 14 measured coefficients, typically by a third. Our checks add no k-points between the lines that a note describes, so a value can occasionally be off by several times what they show, above all where many bands cross near an edge, as in a supercell."}, "notes": ["Each mass is that of one parabolic band with as many electrons and the same conductivity or Seebeck coefficient.", "While one sign of carrier conducts, the coefficient depends on how the relaxation time changes with energy, and not on its length. The second set of values has scattering in proportion to the density of states, which in doped crystals missed measurements by more, nearly always falling short, and sometimes had the wrong sign.", "The highest power factor is sought among the dopings of 10¹⁷ to 10²¹ per cm³ that give the coefficient the carriers' own sign, and leave the Fermi level within 0.5 eV of the gap.", "Doping only moves the Fermi level in the static crystal's bands, which is crude at 10²¹ per cm³. Phonon drag and polarons are left out, and whether the crystal can be so doped or so heated isn't calculated.", "The remaining notes are on the crystal's structure and ground state.", "r²SCAN+rVV10 puts Cu's and Ag's filled d levels too high, so such a compound's gap is typically 0.6 to 1.1 eV too narrow, and can close."], "caution": "Some of these results are doubtful; see the notes after them.", "structure": {"cell": {"a": 5.198, "b": 7.634, "c": 12.745, "beta": 115.1}, "sites": [["Ag", "2a", -0.0011, 0.1255, 0.0008], ["B", "2a", 0.0719, 0.4007, 0.5046], ["C", "2a", 0.3153, 0.0122, 0.3551], ["C", "2a", 0.4019, 0.228, 0.7786], ["C", "2a", 0.4366, 0.0473, 0.7817], ["C", "2a", 0.5592, 0.0549, 0.219], ["C", "2a", 0.5689, 0.2364, 0.2126], ["C", "2a", 0.6958, 0.0055, 0.6515], ["N", "2a", 0.2127, 0.1218, 0.8924], ["N", "2a", 0.2678, 0.2665, 0.8453], ["N", "2a", 0.7051, 0.2746, 0.1467], ["N", "2a", 0.7838, 0.129, 0.1086], ["H", "2a", 0.1964, 0.3832, 0.8606], ["H", "2a", 0.2993, 0.1435, 0.3833], ["H", "2a", 0.4584, 0.3278, 0.7325], ["H", "2a", 0.4936, 0.3379, 0.2511], ["H", "2a", 0.7333, 0.1379, 0.6314], ["H", "2a", 0.7487, 0.3931, 0.1221], ["F", "2a", 0.3646, 0.3943, 0.5348], ["F", "2a", 0.9395, 0.5027, 0.9005], ["F", "2a", 0.9574, 0.2332, 0.489], ["F", "2a", 1.0263, 0.4874, 0.5928]], "relaxed_in": "r²SCAN+rVV10", "starting_structure": "a measured one from the Crystallography Open Database"}, "values": {"net_doping_per_cm3": [1e+18, 1e+19, 1e+20, 1e+21], "seebeck_coefficient_microvolt_per_K": {"300 K": [-693, -495, -296, -95], "600 K": [-742, -544, -345, -145], "900 K": [-764, -565, -367, -164]}, "seebeck_coefficient_with_scattering_by_density_of_states_microvolt_per_K": {"300 K": [-698, -499, -300, -97], "600 K": [-743, -545, -346, -144], "900 K": [-762, -563, -364, -160]}, "seebeck_coefficient_by_axis_microvolt_per_K": {"best conducting": {"300 K": [-690, -491, -292, -91], "600 K": [-738, -540, -341, -141], "900 K": [-760, -562, -363, -160]}, "second": {"300 K": [null, null, null, null], "600 K": [null, null, null, null], "900 K": [null, null, null, -184]}, "third": {"300 K": [-716, -517, -317, null], "600 K": [-764, -566, -367, null], "900 K": [null, null, null, null]}}, "conductivity_over_relaxation_time_1e18_per_ohm_m_s": {"300 K": [0.01, 0.1, 0.99, 9.2], "600 K": [0.009, 0.09, 0.89, 8.4], "900 K": [0.008, 0.08, 0.79, 7.4]}, "conductivity_over_relaxation_time_by_axis_1e18_per_ohm_m_s": {"best conducting": {"300 K": [0.027, 0.27, 2.7, 24], "600 K": [0.024, 0.24, 2.3, 22], "900 K": [0.021, 0.21, 2.0, 19]}, "second": {"300 K": [null, null, null, null], "600 K": [null, null, null, null], "900 K": [null, null, null, 3.3]}, "third": {"300 K": [2.6e-05, 0.00026, 0.0026, null], "600 K": [2.7e-05, 0.00027, 0.0027, null], "900 K": [null, null, null, null]}}, "fermi_level_above_the_conduction_band_bottom_eV": {"300 K": [-0.16, -0.1, -0.04, 0.05], "600 K": [-0.35, -0.23, -0.11, 0.03], "900 K": [-0.56, -0.38, -0.2, 0.0]}, "conductivity_mass_in_electron_masses": {"300 K": [2.8, 2.8, 2.8, 3.1], "600 K": [3.1, 3.1, 3.2, 3.4], "900 K": [3.5, 3.5, 3.5, 3.8]}, "seebeck_mass_in_electron_masses": {"300 K": [4.7, 4.7, 4.6, 3.4], "600 K": [3.4, 3.4, 3.4, 2.9], "900 K": [2.7, 2.7, 2.7, 2.3]}, "highest_power_factor_over_relaxation_time_1e10_W_per_m_K2_s": {"300 K": 12, "600 K": 19, "900 K": 20}, "doping_at_that_power_factor_per_cm3": {"300 K": 4e+20, "600 K": 7e+20, "900 K": 7e+20}, "seebeck_coefficient_at_that_power_factor_microvolt_per_K": {"300 K": -181, "600 K": -182, "900 K": -192}, "gap_of_these_bands_eV": 3.65}, "ground_state": {"method": "r²SCAN+rVV10", "program": "dft", "energy_above_hull_meV_per_atom": 224, "magnetic_order": "none"}, "notes_on_the_results": {"notes": ["The bands have a gap of 3.65 eV, against a gap of 3.66 eV without spin–orbit coupling.", "Within 0.3 eV of their bottom, the conduction bands have minima at the zone-boundary point k = (0.5, 0, −1) (one valley) and at the zone-boundary point k = (0.5, 0.5, −0.5) (one valley, in one spin–orbit branch, 0.09 eV higher). Here k is in the reciprocal axes of the conventional cell. Valleys with a barrier of under 15 meV between them count as one. Where the coupling parts the spins, a valley that is named for a point may lie beside it. Where two bands cross, the interpolation can make the crossing look like a valley.", "The sums count the calculated bands' states within 1.2 eV of the band edges, with BoltzTraP2's limit on the Fermi function's argument (fd._FD_XMAX) set to 60. For the second set, our script finds the mean squared velocity at each energy in bins of 0.005 meV, on up to eight randomly shifted k-meshes.", "BoltzTraP2 interpolated the bands from 554 k-points that symmetry leaves distinct, and misses further points near the edges by about 1 meV. The crystal's lattice planes lie up to 11.5 Å apart, so each k-point near a band edge was put on a line of 12 across the zone, at right angles to those planes. As a check, the sums were repeated with lines of half as many, and with a Fourier series that is smoother from one line to the next, each time with other random shifts. That changes the given tables of Seebeck coefficients and conductivities by 5% or less, with a coefficient's size taken as at least 86 μV/K and at most 500. Any that it changes by over 5%, or doesn't give, is null, as is an axis's coefficient wherever its conductivity is. So is any mass or power factor that rests on one, or itself changes by over 10%, or whose best doping isn't settled.", "The values without an axis are for grains of all orientations side by side. In so low a symmetry the axes are the conductivity's principal ones, which are found anew at each doping and temperature. It can conduct under 5% as well along the third as it does at best, so the coefficient there is of little use.", "The remaining notes are on the crystal's structure and ground state.", "The crystal's relaxation moved far from the starting structure.", "Its volume ends 8% smaller than in the measured structure from which it began. The calculation leaves out thermal and zero-point expansion."]}, "run_times": {"this_property": ["r²SCAN single point (44 atoms, 24 k-points): 29 s on 4 vCPUs (AMD EPYC).", "r²SCAN single point (44 atoms, 105 k-points): 24 s on 16 vCPUs (AMD EPYC).", "r²SCAN single point with band energies, 3 runs (44 atoms, 24 k-points): from 16 s (bands at 17 k-points) to 33 s (bands at 77 k-points) on 16 vCPUs (AMD EPYC), summing to 69 s.", "r²SCAN+SOC single point with band energies, 3 runs (44 atoms, 24 k-points): from 46 s (bands at 38 k-points) to 3.7 min (bands at 138 k-points) on 16 vCPUs (Intel Xeon), summing to 5.9 min.", "r²SCAN+SOC single point with band energies, 2 runs (44 atoms, 24 k-points): 4.9 min (bands at 188 k-points) and 28 min (bands at 187 k-points) on 16 vCPUs (Intel Xeon).", "BoltzTraP2, band interpolation and Boltzmann transport, 3 runs (44 atoms, 24 bands): from 13 s (554 irreducible k-points) to 16 s (383 irreducible k-points) on 4 vCPUs (AMD EPYC), summing to 42 s.", "BoltzTraP2, band interpolation and search for valleys (44 atoms, 24 bands, 185 irreducible k-points): 3 s on 4 vCPUs (AMD EPYC).", "Together these used 11 vCPU-hours."]}}